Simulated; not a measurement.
{"formula": "BaZn(CO3)F2", "space_group": "P6_3/m", "property": "Seebeck coefficient against doping and temperature", "of": {"carriers": "electrons"}, "method": {"name": "Boltzmann equation at a constant relaxation time, on HSE06's bands with spin–orbit coupling, as our own script fitted them to its levels and r²SCAN's", "program": "The DFT code and BoltzTraP2 26.3.1", "known_error": "In our only tests with gaps over 1 eV in r²SCAN, on three oxides and TiCoSb, whose gaps reach 2.2 eV, it fell short of all 14 measured coefficients, typically by a third. Our checks add no k-points between the lines that a note describes, so a value can occasionally be off by several times what they show, above all where many bands cross near an edge, as in a supercell."}, "notes": ["Each mass is that of one parabolic band with as many electrons and the same conductivity or Seebeck coefficient.", "The values without an axis are for grains of all orientations side by side.", "While one sign of carrier conducts, the coefficient depends on how the relaxation time changes with energy, and not on its length. The second set of values has scattering in proportion to the density of states, which in doped crystals missed measurements by more, nearly always falling short, and sometimes had the wrong sign.", "Doping only moves the Fermi level in the static crystal's bands, which is crude at 10²¹ per cm³. Phonon drag and polarons are left out, and whether the crystal can be so doped or so heated isn't calculated.", "The remaining notes are on the crystal's structure and ground state.", "The gap in r²SCAN is typically 20 to 30% too narrow, by our tests."], "values": {"net_doping_per_cm3": [1e+18, 1e+19, 1e+20, 1e+21], "seebeck_coefficient_microvolt_per_K": {"300 K": [-409, -218, -72, null], "600 K": [-501, -306, -133, -55], "900 K": [-563, -366, -186, -83]}, "seebeck_coefficient_with_scattering_by_density_of_states_microvolt_per_K": {"300 K": [-365, -176, -44, null], "600 K": [-451, -256, -90, 59], "900 K": [-503, -306, -125, 33]}, "seebeck_coefficient_by_axis_microvolt_per_K": {"a": {"300 K": [-409, -218, -72, null], "600 K": [-502, -306, -135, -59], "900 K": [-565, -368, -188, -85]}, "c": {"300 K": [-409, -218, -71, null], "600 K": [-500, -304, -130, -44], "900 K": [-558, -362, -179, null]}}, "conductivity_over_relaxation_time_1e18_per_ohm_m_s": {"300 K": [0.053, 0.53, 5.0, null], "600 K": [0.051, 0.51, 4.9, 31], "900 K": [0.048, 0.47, 4.5, 27]}, "conductivity_over_relaxation_time_by_axis_1e18_per_ohm_m_s": {"a": {"300 K": [0.055, 0.55, 5.1, null], "600 K": [0.053, 0.53, 5.1, 35], "900 K": [0.05, 0.5, 4.7, 30]}, "c": {"300 K": [0.049, 0.49, 4.6, null], "600 K": [0.047, 0.47, 4.5, 25], "900 K": [0.043, 0.43, 4.1, 22]}}, "fermi_level_above_the_conduction_band_bottom_eV": {"300 K": [-0.06, 0.01, 0.14, null], "600 K": [-0.17, -0.05, 0.12, 0.46], "900 K": [-0.31, -0.13, 0.09, 0.41]}, "conductivity_mass_in_electron_masses": {"300 K": [0.53, 0.53, 0.57, null], "600 K": [0.55, 0.55, 0.58, 0.9], "900 K": [0.59, 0.59, 0.62, 1.0]}, "seebeck_mass_in_electron_masses": {"300 K": [0.52, 0.52, 0.53, null], "600 K": [0.53, 0.53, 0.56, 0.93], "900 K": [0.57, 0.57, 0.61, 0.97]}, "highest_power_factor_over_relaxation_time_1e10_W_per_m_K2_s": {"300 K": 2.9, "600 K": 9.5, "900 K": 19}, "doping_at_that_power_factor_per_cm3": {"300 K": 3e+19, "600 K": 1e+21, "900 K": 1e+21}, "seebeck_coefficient_at_that_power_factor_microvolt_per_K": {"300 K": -133, "600 K": -55, "900 K": -83}, "with_a_coefficient_of_at_least_100_microvolt_per_K": {"highest_power_factor_over_relaxation_time_1e10_W_per_m_K2_s": {"600 K": 8.8, "900 K": 18}, "doping_at_that_power_factor_per_cm3": {"600 K": 2e+20, "900 K": 5e+20}, "seebeck_coefficient_at_that_power_factor_microvolt_per_K": {"600 K": -100, "900 K": -100}}, "gap_of_these_bands_eV": 7.14}, "structure": {"cell": {"a": 4.853, "c": 9.812}, "sites": [["Ba", "2b", 0, 0, 0], ["Zn", "2c", "1/3", "2/3", 0.25], ["C", "2d", "2/3", "1/3", 0.25], ["O", "6h", 0.3777, 0.1036, 0.25], ["F", "4f", "1/3", "2/3", 0.0456]], "relaxed_in": "r²SCAN", "starting_structure": "a measured one from the Crystallography Open Database"}, "ground_state": {"method": "r²SCAN", "program": "dft", "energy_above_hull_meV_per_atom": 0, "magnetic_order": "none"}, "notes_on_the_results": {"notes": ["The bands are r²SCAN's, corrected by a fit to HSE06's own levels at 38 k-points. Near the edges the fit misses a point that is left out of it by about 2 meV, on average.", "The bands have a gap of 7.14 eV, against a gap of 5.79 eV in r²SCAN with spin–orbit coupling.", "Within 0.3 eV of their bottom, the conduction bands have minima at Γ (one valley).", "The sums count the calculated bands' states within 1.2 eV of the band edges, with BoltzTraP2's limit on the Fermi function's argument (fd._FD_XMAX) set to 60. For the second set, our script finds the mean squared velocity at each energy in bins of 0.005 meV, on up to eight randomly shifted k-meshes.", "BoltzTraP2 interpolated the bands from 153 k-points that symmetry leaves distinct, and misses further points near the edges by about 1 meV. The crystal's lattice planes lie up to 9.8 Å apart, so each k-point near a band edge was put on a line of 16 across the zone, at right angles to those planes. As a check, the sums were repeated with lines of half as many, and with a Fourier series that is smoother from one line to the next, each time with other random shifts. That changes the given tables of Seebeck coefficients and conductivities by 4% or less, with a coefficient's size taken as at least 86 μV/K and at most 500. Any that it changes by over 5%, or doesn't give, is null, as is an axis's coefficient wherever its conductivity is. So is any mass or power factor that rests on one, or itself changes by over 10%, or whose best doping isn't settled.", "A Seebeck coefficient is also null where the Fermi level would lie over 0.5 eV beyond the gap, which wasn't calculated.", "The highest power factor is sought among the dopings of 10¹⁷ to 10²¹ per cm³ that give the coefficient the carriers' own sign, and leave the Fermi level within 0.5 eV of the gap. At 600 and 900 K it is still rising at one of those limits. At 600 and 900 K its coefficient is under 100 μV/K in size, so the carriers' own conduction of heat would leave a poor thermoelectric."]}, "run_times": {"this_property": ["r²SCAN+SOC single point with band energies, 5 runs (16 atoms, 75 k-points): from 11 s (bands at 8 k-points) to 84 s (bands at 107 k-points) on 16 vCPUs, summing to 2.4 min.", "Gaussian-process model of a hybrid's correction to the bands, 3 runs: 1 s each on 4 vCPUs, summing to 3 s.", "HSE06+SOC single point with band energies, 2 runs (16 atoms, 32 k-points, light settings): 2.0 min (bands at 12 k-points) and 2.0 min (bands at 18 k-points) on 16 vCPUs (AMD EPYC).", "BoltzTraP2, band interpolation and Boltzmann transport, 3 runs (16 atoms): from 21 s to 25 s (both of those: 13 bands, 153 irreducible k-points) on 4 vCPUs (AMD EPYC), summing to 68 s.", "BoltzTraP2, band interpolation and search for valleys (16 atoms, 13 bands, 52 irreducible k-points): 3 s on 4 vCPUs (AMD EPYC).", "Together these used 1.8 vCPU-hours."]}}